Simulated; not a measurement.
{"formula": "Ni12Pd2Si7", "space_group": "P-6", "property": "plasma frequency and Fermi velocity", "method": {"name": "r²SCAN", "program": "The DFT code and BoltzTraP2 26.3.1", "known_error": "In our tests on 28 metals, its plasma frequencies missed the measured ones by 13% in the median and were mostly too high, most of all in the magnets Fe and FeSn, at 1.7 and 2.6 times the measured."}, "notes": ["BoltzTraP2 interpolated the bands from 816 irreducible k-points. The sums over the Fermi surface are at 300 K, without spin–orbit coupling. The plasma frequency is Drude's, unscreened. All electrons are taken to have one mean free path λ, which isn't calculated. Correlations that make electrons heavier are left out."], "structure": {"cell": {"a": 9.829, "c": 2.826}, "sites": [["Ni", "3j", 0.1153, 0.4076, 0], ["Ni", "3j", 0.4073, 0.2401, 0], ["Ni", "3k", 0.049, 0.7879, 0.5], ["Ni", "3k", 0.5165, 0.0997, 0.5], ["Pd", "1a", 0, 0, 0], ["Pd", "1d", "1/3", "2/3", 0.5], ["Si", "1e", "2/3", "1/3", 0], ["Si", "3j", 0.0873, 0.6239, 0], ["Si", "3k", 0.2447, 0.0423, 0.5]], "relaxed_in": "r²SCAN", "starting_structure": "a calculated one from the Alexandria database"}, "values": {"plasma_frequency_eV": 4.06, "rms_fermi_velocity_1e5_m_per_s": 4.66, "resistivity_times_mean_free_path_1e-16_ohm_m2": 14.3, "lowest_plasma_frequency_eV": 3.57, "highest_plasma_frequency_eV": 4.89, "resistivity_times_mean_free_path_along_best_axis_1e-16_ohm_m2": 9.13, "resistivity_times_mean_free_path_along_worst_axis_1e-16_ohm_m2": 19.9}, "ground_state": {"method": "r²SCAN", "program": "dft", "energy_above_hull_meV_per_atom": 47, "magnetic_order": "none"}, "notes_on_the_results": {"notes": ["The plasma frequency is 3.57 eV in the ab plane and 4.89 along c, with a root mean square of 4.06. On their own k-mesh, these sums have 0.33 states per eV and atom at the Fermi level.", "The resistivity times λ is 19.9 × 10⁻¹⁶ Ω m² in the ab plane and 9.13 along c, with a harmonic mean of 14.3."]}, "run_times": {"this_property": ["r²SCAN single point with band energies, 8 runs (21 atoms, 224 k-points): from 11 s (bands at 45 k-points) to 2.3 min (bands at 408 k-points) on 16 vCPUs, summing to 9.3 min.", "BoltzTraP2, band interpolation and Boltzmann transport, 4 runs (21 atoms, 11 bands): from 4 s (45 irreducible k-points) to 9 s (816 irreducible k-points) on 4 vCPUs (AMD EPYC), summing to 25 s.", "Together these used 2.5 vCPU-hours."]}}